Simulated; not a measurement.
{"formula": "NaNiFeF6", "space_group": "P-31c", "property": "orbital make-up of the electronic states", "method": {"name": "r²SCAN+U (U = 2.4 eV on Ni and 2.5 eV on Fe), with Löwdin's projections of the states", "program": "our DFT code", "known_error": "In our tests on eleven compounds of Cr to Ni, VASP's U, which acts on other orbitals than our DFT code's, gave the d states 1 to 9 points more of the valence edge, in one made the lowest empty state another band's, and moved the d states' centre up by up to 0.4 eV and the anion's p down by up to 0.6 in the five where those were compared, while another choice of orbitals often changes a share by 10 to 60% of itself."}, "notes": ["Our DFT code projects the states on free atoms' orbitals, made orthogonal by Löwdin's method, and our own script averages over energy, so counts and shares are approximate.", "A shell's centre is the mean energy of the middle 80% of its filled states, over all its element's atoms, and its marks are the means around their 10% and 90% points. Its count includes its share of the bonds, so a formally empty shell has one too.", "What a shell has below the lowest energy that is counted, as in the 2s bands of N, O and F, is left out, so its count can be short.", "Energies are from the valence-band top, and states are counted down to −12 eV. A shell may have gaps between its marks, so its centre is a mean and needn't be a level. Weight in a distant band can pull a mark far out, and the centre too.", "The U lowers the filled states of the shell that it acts on and raises the empty ones, so these figures depend on its size.", "The shares of the highest filled and the lowest empty state are means over any states that are degenerate with them. Those within 0.3 eV can differ, since a flatter band nearby can outweigh that state.", "The rest of the states lies in shells that aren't named, such as most elements' outer s, or in no orbital, as between the atoms. Most metals' empty p shells aren't projected on, so their neighbours' counts and shares take in part of that weight.", "The remaining notes are on the crystal's structure and ground state.", "In our tests on five chlorides and bromides, the gap in r²SCAN with a U was up to 1.5 eV too narrow. We have tested no fluoride, whose gap may be several eV too narrow.", "r²SCAN+U can choose the wrong magnetic order, or give one to a crystal that really has none."], "caution": "The crystal's structure or ground state is in some doubt; see the notes after the results.", "structure": {"cell": {"a": 5.208, "c": 9.674}, "sites": [["Na", "2b", 0, 0, 0], ["Ni", "2c", "1/3", "2/3", 0.25], ["Fe", "2d", "2/3", "1/3", 0.25], ["F", "12i", 0.0092, 0.365, 0.6403]], "relaxed_in": "r²SCAN+U (U = 2.4 eV on Ni and 2.5 eV on Fe)", "starting_structure": "a calculated one from the Alexandria database"}, "values": {"filled_shells": {"Ni 3d": {"electrons_per_atom": 8.1, "centre_eV": -1.31, "lower_mark_eV": -4.3, "upper_mark_eV": 0.0}, "Fe 3d": {"electrons_per_atom": 5.5, "centre_eV": -5.45, "lower_mark_eV": -6.5, "upper_mark_eV": -1.6}, "F 2p": {"electrons_per_atom": 5.7, "centre_eV": -2.63, "lower_mark_eV": -4.4, "upper_mark_eV": -0.9}}, "shares_within_0.3_eV_of_the_valence_band_top_percent": {"Ni 3d": 63, "F 2p": 34, "Fe 3d": 2, "the rest": 1}, "shares_within_0.3_eV_of_the_conduction_band_bottom_percent": {"Fe 3d": 92, "F 2p": 7, "the rest": 1}, "shares_of_the_highest_filled_state_percent": {"Ni 3d": 73, "F 2p": 26, "Fe 3d": 1}, "shares_of_the_lowest_empty_state_percent": {"Fe 3d": 93, "F 2p": 5, "the rest": 1}}, "ground_state": {"method": "r²SCAN+U", "program": "our DFT code", "energy_above_hull_meV_per_atom": 14, "magnetic_order": "antiferromagnetic", "kind_of_order_is_decided_in_this_method": false}, "notes_on_the_results": {"notes": ["The remaining notes are on the crystal's structure and ground state.", "The magnetic order is undecided, since the lowest states are too close to rank with confidence."]}, "run_times": {"this_property": ["Our DFT code, r²SCAN+U single point with density of states (18 atoms, 108 k-points, 864-point k-mesh for the density of states, spin-polarised): 66 s on 16 vCPUs (Intel Xeon)."]}}